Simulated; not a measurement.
{"series": "Films of Nb2SnC (space group P6_3/mmc) with diffuse faces", "what_changes": "the face and the current's direction", "about": "These values are gathered from the members' own records, and the series may have further members that aren't given here. A pair of members is compared in the methods that have both. The methods disagree on it if two put it in opposite orders, each by more than any stated margin, and it's otherwise too close to tell if one is within that margin. Signs are counted likewise. A percentage is null where the mean size is within the margin. Agreement between methods doesn't show that they're right.", "quantities": [{"quantity": "the resistivity at 10 nm and 295 K, in µΩ cm", "methods_and_checks": ["Plane-wave PAW DFT, on perfect crystals, each at its functional's own 0 K lattice. Each film or square line is a flawless single crystal at 295 K, with the bulk's bands, and with walls that are assumed to scatter every electron diffusely. Grain boundaries, liners, surface states and confinement are left out, so the narrowest widths only show that model's limit. It's solved in the relaxation-time approximation, in which each state takes the transport time of the nearest patch of the Fermi surface in the bulk's full Boltzmann solution for scattering by phonons. A mean is over 192 evenly spread orientations, as for long grains in series. This model passed its lab check on elemental metals' films. With diffuse faces the main method differed from 16 measured rises in resistivity of thin single-crystal films, of 6 elemental metals and nearly all from one laboratory, by 39% on average (12 too low), where our limit for passing is 50%, and gave about half of the one magnet's. It differed from 12 less certain values by a factor of 1.5 on average. An earlier study of this model missed a stricter limit on more films. Lines are unchecked. No compound has a firm check. The indices count a conventional cell whose a, b and c are 3.26, 3.26 and 13.78 Å."], "members": [{"member": "(0001), with the current along [11-20]", "r²SCAN": 16.8, "PBEsol": 14.4, "RPBE": 16.1, "r²SCAN with spin–orbit coupling": 17.0}, {"member": "(0001), with the current at right angles to [11-20]", "r²SCAN": 16.8, "PBEsol": 14.4, "RPBE": 16.1, "r²SCAN with spin–orbit coupling": 17.0}, {"member": "(10-10), with the current along [-12-10]", "r²SCAN": 19.2, "PBEsol": 16.8, "RPBE": 18.7, "r²SCAN with spin–orbit coupling": 19.5}, {"member": "(10-10), with the current at right angles to [-12-10]", "r²SCAN": 40.1, "PBEsol": 34.3, "RPBE": 38.9, "r²SCAN with spin–orbit coupling": 42.7}, {"member": "(11-20), with the current along [1-100]", "r²SCAN": 18.7, "PBEsol": 16.3, "RPBE": 18.2, "r²SCAN with spin–orbit coupling": 18.9}, {"member": "(11-20), with the current at right angles to [1-100]", "r²SCAN": 40.3, "PBEsol": 34.5, "RPBE": 39.1, "r²SCAN with spin–orbit coupling": 42.9}, {"member": "(10-11), with the current along [-12-10]", "r²SCAN": 19.2, "PBEsol": 16.8, "RPBE": 18.6, "r²SCAN with spin–orbit coupling": 19.5}, {"member": "(10-11), with the current at right angles to [-12-10]", "r²SCAN": 39.2, "PBEsol": 33.6, "RPBE": 38.0, "r²SCAN with spin–orbit coupling": 41.8}], "agreement": {"margin": 0.3, "all methods": {"on_each_member's_sign": {"agree": 8, "disagree": 0}, "on_each_pair's_order": {"agree": 25, "disagree": 0, "too_close_to_tell": 3}}, "PBEsol against r²SCAN": {"on_each_member's_sign": {"agree": 8, "disagree": 0}, "on_each_pair's_order": {"agree": 25, "disagree": 0, "too_close_to_tell": 3}, "mean_difference": -3.65, "mean_absolute_difference_as_percent_of_the_mean_size": 13.9, "mean_absolute_difference_in_changes_between_members_as_percent_of_their_mean_size": 14.7}, "RPBE against r²SCAN": {"on_each_member's_sign": {"agree": 8, "disagree": 0}, "on_each_pair's_order": {"agree": 25, "disagree": 0, "too_close_to_tell": 3}, "mean_difference": -0.825, "mean_absolute_difference_as_percent_of_the_mean_size": 3.1, "mean_absolute_difference_in_changes_between_members_as_percent_of_their_mean_size": 3.0}, "r²SCAN with spin–orbit coupling against r²SCAN": {"on_each_member's_sign": {"agree": 8, "disagree": 0}, "on_each_pair's_order": {"agree": 25, "disagree": 0, "too_close_to_tell": 3}, "mean_difference": 1.12, "mean_absolute_difference_as_percent_of_the_mean_size": 4.3, "mean_absolute_difference_in_changes_between_members_as_percent_of_their_mean_size": 10.5}}}]}